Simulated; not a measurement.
{"material": "amorphous Ti₇₂Ta₂₈ oxide", "family": "optical oxide films and glasses", "design": {"base": "Ti", "second": "Ta", "second_percent": 28, "third": null, "third_percent": 0, "fourth": null, "fourth_percent": 0}, "nominal_atomic_percent": {"O": 68.15, "Ta": 8.92, "Ti": 22.93}, "method": "One cell of this glass, which learned potentials quenched from the melt and DFT then relaxed. One cell's values scatter about the glass's. Springs kept the hot anions from pairing. So fast a quench leaves more disorder than a real glass has, and the composition may really crystallise or unmix. VASP then calculated the cells in r²SCAN+rVV10 at one k-point, without spin. A cell counts as relaxed if no force is over 0.15 eV/Å. A learned potential proposes how the ions follow a strain or a field, and directions in which it slides are pinned. That can leave one cell's modulus a fifth too high. The moduli are Voigt's averages, an upper bound. Neighbours are counted within 1.32 times the cation's usual distance to its three nearest anions, and their means are over the cations. The mean bond length averages each kind of bond's median. The formation energy is from the elements' crystals and molecules, whose runs had their own cutoff and k-meshes, with no correction. The electrons' responses are plain r²SCAN's. The spectrum is of independent electrons on a finer mesh, with the empty bands raised by HSE06's shift. Tauc's line is fitted where α is 30,000 to 200,000 per cm, and no gap is given where it ends well below the cells' lowest transitions. The index is at 633 nm, from ε∞ in a finite field, with that spectrum's dispersion.", "check_against_measurements": {"summary": "Against measurements on dense films and bulk glasses of oxides and oxynitrides, this method's mean error, and its root-mean-square error in a change, were: density 1% low and 5% (45 cases); Young's modulus 18% low and 21% (29 cases); index 1% high and 3% (34 cases); dielectric constant κ 3% low and 37% (76 cases); Tauc gap 13% low and 23% (31 cases, and 1 with no value). Over amorphous materials of all sorts, they were 1% high and 2% for 50 bond lengths, and 1% high and 13% for 53 coordination numbers. No formation energy or thermal conductivity was compared.", "properties": {"density": {"bar": "met", "least_change_taken_as_resolved": "12%"}, "Young's modulus": {"bar": "missed, with an error in a change of 21% (23% among films), against a bar of 11% and 64% for predicting no change", "least_change_taken_as_resolved": "26%"}, "refractive index": {"bar": "missed, with an error in a change of 4.1% among films, against a bar of 3.5% and 19% for predicting no change", "least_change_taken_as_resolved": "7%"}, "dielectric constant κ": {"bar": "missed, with an error in a change of 37% (45% among films), against a bar of 15% and 90% for predicting no change", "least_change_taken_as_resolved": "57%"}, "Tauc gap": {"bar": "missed, with an error in a change of 23%, against a bar of 9% and 39% for predicting no change", "least_change_taken_as_resolved": "26%"}, "mean bond length": {"bar": "missed, with an error in a change of 2.7% among films, against a bar of 2% and 22% for predicting no change", "least_change_taken_as_resolved": "4%"}, "mean coordination number": {"bar": "missed, with an error in a change of 13% (15% among films), against a bar of 10% and 69% for predicting no change", "least_change_taken_as_resolved": "17%"}}}, "atoms_in_the_cell": {"O": 66, "Ta": 8, "Ti": 23}, "density_g_per_cm3": 5.307, "youngs_modulus_gpa": 133.452, "mean_coordination": 5.645, "mean_bond_length_angstrom": 1.947, "formation_energy_ev_per_atom": -3.215, "bulk_modulus_gpa": 101.993, "shear_modulus_gpa": 52.051, "failures": [], "structure_from_the_learned_potential": {"cubic_cell_side_angstrom": 10.418, "positions_angstrom": {"O": [[1.972, 2.906, 7.17], [5.076, 7.071, 7.602], [7.727, 10.013, 2.436], [9.67, 2.549, 7.056], [0.007, 2.389, 2.558], [0.815, 5.549, 7.034], [6.59, 3.948, 4.206], [1.017, 7.075, 0.163], [7.093, 2.497, 6.474], [2.418, 2.532, 0.69], [1.461, 4.219, 9.193], [7.962, 9.53, 5.145], [3.932, 3.855, 8.269], [3.396, 5.222, 1.023], [0.13, 7.975, 8.137], [5.885, 0.248, 4.5], [3.12, 5.065, 5.705], [1.431, 0.036, 1.976], [5.23, 4.608, 2.378], [6.915, 6.304, 2.177], [2.745, 7.78, 5.992], [3.419, 1.176, 8.651], [6.684, 4.441, 8.605], [7.849, 7.757, 0.001], [3.6, 10.284, 5.863], [0.768, 5.775, 4.302], [3.667, 10.147, 2.997], [8.981, 4.758, 3.371], [9.316, 5.718, 9.168], [10.013, 8.827, 1.141], [6.727, 10.302, 10.058], [4.553, 2.772, 5.733], [5.843, 2.067, 8.616], [5.222, 2.913, 0.452], [0.677, 1.607, 9.481], [8.514, 0.192, 7.131], [7.623, 4.615, 0.471], [2.626, 4.059, 3.36], [2.849, 6.255, 8.841], [7.67, 6.903, 7.702], [1.93, 7.931, 3.179], [2.178, 1.554, 4.565], [0.548, 0.278, 6.783], [4.454, 2.447, 3.219], [8.415, 1.745, 4.507], [10.375, 9.949, 4.297], [8.346, 2.167, 9.422], [9.381, 0.818, 1.064], [7.489, 2.574, 1.912], [5.57, 8.273, 2.606], [9.383, 9.913, 9.407], [9.563, 7.594, 3.207], [5.502, 8.215, 5.452], [8.713, 5.141, 6.043], [3.797, 7.85, 0.777], [9.762, 7.63, 5.834], [7.374, 7.027, 4.66], [1.949, 9.562, 10.126], [5.598, 6.396, 10.3], [4.137, 6.273, 3.703], [5.633, 5.036, 6.106], [0.098, 3.274, 4.922], [4.132, 9.058, 8.628], [0.635, 4.729, 1.574], [4.326, 0.176, 0.446], [5.818, 10.265, 7.228]], "Ta": [[4.593, 4.138, 4.436], [2.462, 6.667, 4.567], [8.214, 9.521, 0.537], [5.046, 6.605, 1.818], [1.014, 1.923, 5.942], [7.338, 4.469, 2.511], [5.125, 0.333, 9.058], [1.698, 5.406, 0.215]], "Ti": [[5.435, 3.5, 7.369], [3.963, 3.31, 1.585], [6.565, 8.985, 3.968], [0.817, 4.098, 3.312], [3.161, 9.58, 1.238], [9.678, 9.482, 5.933], [7.049, 0.66, 6.023], [4.305, 7.245, 9.234], [2.398, 4.917, 7.479], [8.621, 3.33, 5.707], [9.14, 6.424, 4.452], [6.892, 3.158, 9.943], [3.933, 0.855, 4.275], [7.614, 6.102, 9.538], [9.721, 6.494, 7.513], [0.395, 8.888, 2.856], [2.301, 2.437, 9.134], [0.712, 1.458, 1.147], [0.475, 8.678, 9.821], [6.461, 6.671, 6.309], [9.465, 1.221, 8.448], [8.565, 1.383, 2.712], [4.237, 8.877, 6.65]]}}, "structure_relaxed_by_dft": {"cubic_cell_side_angstrom": 10.409, "positions_angstrom": {"O": [[1.956, 2.892, 7.158], [5.061, 7.067, 7.6], [7.736, 10.0, 2.449], [9.652, 2.527, 7.038], [10.406, 2.382, 2.567], [0.83, 5.563, 7.011], [6.609, 3.924, 4.211], [1.036, 7.079, 0.206], [7.08, 2.5, 6.472], [2.424, 2.522, 0.682], [1.454, 4.202, 9.171], [7.947, 9.507, 5.151], [3.935, 3.861, 8.247], [3.395, 5.214, 1.025], [0.145, 7.963, 8.131], [5.871, 0.251, 4.494], [3.13, 5.065, 5.702], [1.424, 0.049, 1.974], [5.224, 4.606, 2.397], [6.915, 6.287, 2.159], [2.728, 7.779, 5.992], [3.418, 1.18, 8.626], [6.687, 4.436, 8.584], [7.845, 7.747, 10.404], [3.586, 10.294, 5.865], [0.761, 5.776, 4.288], [3.66, 10.13, 3.002], [8.98, 4.756, 3.356], [9.326, 5.714, 9.159], [10.001, 8.806, 1.132], [6.722, 10.295, 10.047], [4.554, 2.756, 5.728], [5.836, 2.07, 8.609], [5.233, 2.928, 0.458], [0.669, 1.6, 9.487], [8.499, 0.181, 7.123], [7.615, 4.608, 0.461], [2.637, 4.094, 3.372], [2.834, 6.238, 8.846], [7.661, 6.887, 7.694], [1.911, 7.931, 3.184], [2.175, 1.574, 4.539], [0.54, 0.274, 6.807], [4.446, 2.445, 3.208], [8.415, 1.715, 4.529], [10.361, 9.97, 4.3], [8.343, 2.157, 9.419], [9.377, 0.804, 1.07], [7.498, 2.556, 1.919], [5.582, 8.278, 2.594], [9.376, 9.897, 9.397], [9.546, 7.611, 3.211], [5.489, 8.217, 5.45], [8.736, 5.138, 6.034], [3.791, 7.845, 0.786], [9.738, 7.625, 5.835], [7.359, 7.011, 4.652], [1.953, 9.555, 10.119], [5.592, 6.397, 10.279], [4.144, 6.302, 3.695], [5.636, 5.04, 6.084], [0.093, 3.277, 4.918], [4.114, 9.056, 8.615], [0.65, 4.693, 1.565], [4.329, 0.195, 0.452], [5.812, 10.263, 7.217]], "Ta": [[4.602, 4.138, 4.444], [2.465, 6.655, 4.564], [8.207, 9.516, 0.542], [5.046, 6.605, 1.817], [0.999, 1.91, 5.927], [7.326, 4.45, 2.498], [5.116, 0.332, 9.045], [1.701, 5.402, 0.199]], "Ti": [[5.449, 3.495, 7.364], [3.959, 3.307, 1.588], [6.564, 8.976, 3.964], [0.816, 4.099, 3.311], [3.162, 9.583, 1.243], [9.664, 9.477, 5.936], [7.036, 0.66, 6.012], [4.291, 7.24, 9.231], [2.401, 4.899, 7.471], [8.605, 3.334, 5.695], [9.129, 6.416, 4.434], [6.888, 3.15, 9.927], [3.921, 0.863, 4.279], [7.613, 6.096, 9.533], [9.72, 6.483, 7.5], [0.395, 8.901, 2.851], [2.289, 2.424, 9.125], [0.705, 1.467, 1.145], [0.48, 8.666, 9.813], [6.443, 6.684, 6.303], [9.459, 1.2, 8.445], [8.578, 1.374, 2.728], [4.211, 8.871, 6.645]]}}, "run_times": ["melt and quench on the learned potential PET-MAD-S 1.6, 6 runs (97 to 104 atoms): 4,672 to 7,988 s each on 4 vCPUs (Intel Xeon).", "r²SCAN+rVV10 relaxation in VASP, 6 runs (97 to 104 atoms): 509 to 8,505 s each on 16 vCPUs (AMD EPYC, Intel Xeon).", "r²SCAN response to a field in VASP, 4 runs (97 to 104 atoms): 1,057 to 1,952 s each on 16 vCPUs (AMD EPYC, Intel Xeon).", "r²SCAN+rVV10 force constants in VASP, 4 runs (97 to 104 atoms): 527 to 894 s each on 16 vCPUs (Intel Xeon).", "r²SCAN+rVV10 elastic constants in VASP, 6 runs (97 to 104 atoms): 962 to 2,219 s each on 16 vCPUs (AMD EPYC, Intel Xeon).", "HSE06 levels in VASP, 4 runs (97 to 104 atoms): 216 to 333 s each on 16 vCPUs (AMD EPYC, Intel Xeon).", "r²SCAN optical spectrum in VASP, 4 runs (97 to 104 atoms): 519 to 1,307 s each on 16 vCPUs (AMD EPYC, Intel Xeon)."]}